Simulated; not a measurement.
{"reaction": "[WO₂(OH)(H₂O)₃]⁺ + H⁺ + e⁻ ⇌ [WO(OH)₂(H₂O)₃]⁺", "what": "Reduction of W(VI) with only water's ligands, at a net charge of +1, to W(V), with a proton for each electron", "about": "An equilibrium in water at 25 °C and infinite dilution, of the sort that decides what wet etches, cleans and polishes dissolve and keep in solution. A complex here has one central atom, and is given in its lowest form found, with whatever number of bound waters that has. Ions and ligands are crossed to fill series, so many of these species would really precipitate, polymerise or react further, or form too slowly to be seen, and none of that is considered.", "series": ["Reduction of M(VI) with only water's ligands, at a net charge of +1, to M(V), with a proton for each electron", "Reduction of W(VI) with only water's ligands, at a net charge of q, to W(V), with a proton for each electron"], "method": {"solvent": "There are two models of the water, both inside a continuum. The fuller one gives each solute 12 explicit outer waters, beyond any that are bound to its centre. The other has no outer waters. The continuum has no hydrogen bonds, and hydrates small or highly charged ions too weakly, so without outer waters a reaction that neutralises charge is often too favourable by many powers of ten.", "structures": "The learned potential OrbMol-v2, with a cheap continuum and corrections from DFT, searched the number of bound waters, the donors, the protons' places, the shape and the conformation. The lowest forms were then relaxed in B3LYP-D4 by PySCF, in C-PCM water with SMD's radii, with def2-SVP on H to F, def2-TZVP on heavier atoms (less the main groups' f functions), and diffuse functions on N, chalcogens and halogens. They were ranked by their free energy in ωB97M-V, the main method, less 8 kJ/mol for each bound water, which is our estimate of its gain from outer waters. The lowest was given outer waters, as were any close second and any likely form with one or two more bound waters, which may last only among outer ones. The lowest of those was then taken, by that method and the potential's vibrations, or by DFT's own where those were in doubt. It's used in every method. The model with no outer waters uses the form from which that cluster was begun, which needn't be its own lowest. Except under its clusters, a species is described below as it is with no outer waters.", "outer_waters": "The learned potential searched about 250 arrangements of the outer waters on that form, and B3LYP-D4 relaxed the whole of the likeliest cluster in which the solute keeps its protons and ligands. Its vibrations are from one-sided differences of DFT's forces, less the potential's estimate of their anharmonic error. A solute X has the chemical potential of X(H₂O)₁₂, less that of (H₂O)₁₂ at a twelfth of the liquid's concentration. One minimum so stands for the liquid's many arrangements. Bound waters may come off as it relaxes, which leaves more than 12 outer ones, and those further ones are subtracted at water's own chemical potential. The solute's conformation isn't searched again among the waters, so it may keep an inner hydrogen bond that they would really open. A free ligand, or an ion with only water's ligands, usually has the mean of two or three independent searches. Any CCSD(T) value with outer waters is ωB97M-V's, plus what CCSD(T) changes in the reaction without them, in which each proton is for this counted as H₃O⁺ less H₂O. There is none if a species has another form among the waters.", "free_energies": "All methods share the terms for nuclear motion: a rigid rotor with B3LYP-D4's unscaled harmonic vibrations, from differences of its forces, with Grimme's free-rotor entropy for modes under about 100 cm⁻¹. Small imaginary wavenumbers, which waters' nearly free turns often give, count as real. The terms include the spin's multiplicity and the symmetry number, which for a complex and its clusters is that of its donors on the nearest ideal polyhedron, halved if it's chiral and its ligand isn't. A linear complex has the whole molecule's, if that is larger. Other forms, conformers and orbital degeneracy aren't counted. Solutes are at 1 mol/L, and water is the pure liquid.", "stand_ins": "So it searched again, with a closed-shell element standing in for the centre, for the outer waters of [WO₂(OH)(H₂O)₃]⁺, and for the outer waters of [WO(OH)₂(H₂O)₃]⁺. DFT relaxed both results with the real element, and the second was taken if it was clearly lower or a new form.", "energies": "Final energies are single points by PySCF, in the def2-TZVPD basis with density fitting, in SMD's continuum of water at 25 °C, with SMD18's radii for Br and I and at least 2 Å for each metal. Elements past Kr have def2's scalar-relativistic core potentials, and there is no other relativity, no spin–orbit coupling and no counterpoise correction. The second continuum is C-PCM, with 1.2 times the van der Waals radii (1.32 Å for H, and at least 2.4 Å for metals) and no surface tensions. The values in a vacuum are on the same structures. There most ions with two or more negative charges don't bind their last electrons, which only the basis holds in. Open shells are unrestricted. Several fillings of the centre's open shell were tried where its levels lie close.", "water": "With outer waters, a water molecule's chemical potential is the step from (H₂O)₁₂ to (H₂O)₁₃, by the means of about 16 searches of each. Without them, it's that of one molecule in the continuum, at 55.34 mol/L.", "electrons": "The electron is at the standard hydrogen electrode, with H₂ gas at 1 bar calculated in the same method.", "properties": "Charges, spins and Wiberg's bond orders are of ωB97M-V's orbitals in SMD, in intrinsic atomic orbitals that are built on the free atoms' Hartree–Fock orbitals. The frontier levels are that calculation's too, where the lowest empty one is often a diffuse state, and the dipole is about the centre of mass.", "tests": "Of 464 species that were searched again with twice the starts, 13 came out over 14 kJ/mol lower with outer waters, which is 2.5 powers of ten in a constant, and 13 as much higher. The largest fall was 25 kJ/mol. Of 925 searches of outer waters on ions that had several, 1 ended over 25 kJ/mol above their middle one, or the lower of two. Such a stray is left out, but wouldn't be noticed in a complex with a ligand, which nearly always has only one. In 189 reactions with no outer waters, ωB97M-V/def2-QZVPPD was 2.9 kJ/mol from the main method on average (4.2% of their free energies' mean size). In 189 reactions with no outer waters, ωB97M-V by Psi4 was 0.9 kJ/mol from the main method on average (1.3% of their free energies' mean size).", "runs": "The runs below include those on rival forms, whose warnings needn't apply to the forms that are used."}, "results": [{"model": "with 12 outer waters", "equation": "[WO₂(OH)(H₂O)₃]⁺ + H⁺ + e⁻ ⇌ [WO(OH)₂(H₂O)₃]⁺", "known_error": "Against 76 potentials that were measured, or follow from measured constants, ωB97M-V's values with 12 outer waters were 0.20 V off on average (34% of their mean size), with a mean error of +0.12. The other methods' average misses were: PBE0-D3(BJ) 0.19, r²SCAN-D4 0.31, CCSD(T) 0.08 (on 12). Between like-charged cases that differ only in the ion or the ligand, the 104 changes were off by 35% of their measured mean size, and 96% of the 83 of 0.2 V or more had the right sign. Within one oxidation state, the 46 changes were off by 14% of their measured mean size, and 100% of the 35 of 0.2 V or more had the right sign. The check of ωB97M-V, whose marks were 0.3 V, 50% and 85%, was passed. For the 6 with this case's charges, the mean error was +0.16, with a standard deviation of 0.28. For the 47 with only water's ligands, the mean error was +0.14, with a standard deviation of 0.27. Too few have this ion to give an error for those.", "scatter": "Independent searches of one solute's outer waters scatter by about 6 kJ/mol, which here is a standard deviation of about 0.05 in the value.", "standard potential against the hydrogen electrode, in V": {"ωB97M-V": -0.3, "PBE0-D3(BJ)": -0.43, "r²SCAN-D4": -0.73}, "agreement": "The 3 methods agree in sign, and span 0.43, or 143% of ωB97M-V's value. They share the structures and the model of the water, whose errors aren't in that spread."}, {"model": "with no outer waters", "equation": "[WO₂(OH)(H₂O)₃]⁺ + H⁺ + e⁻ ⇌ [WO(OH)₂(H₂O)₃]⁺", "known_error": "Against 76 potentials that were measured, or follow from measured constants, ωB97M-V's values with no outer waters were 0.47 V off on average (83% of their mean size), with a mean error of +0.43. The other methods' average misses were: PBE0-D3(BJ) 0.36, r²SCAN-D4 0.27, LC-ωPBE-D3(BJ) 0.44, CCSD(T) 0.29 (on 12). Between like-charged cases that differ only in the ion or the ligand, the 104 changes were off by 29% of their measured mean size, and 99% of the 83 of 0.2 V or more had the right sign. Within one oxidation state, the 46 changes were off by 18% of their measured mean size, and 100% of the 35 of 0.2 V or more had the right sign. The check of ωB97M-V, whose marks were 0.3 V, 50% and 85%, was missed. For the 6 with this case's charges, the mean error was +0.26, with a standard deviation of 0.21. For the 47 with only water's ligands, the mean error was +0.43, with a standard deviation of 0.37. Too few have this ion to give an error for those.", "standard potential against the hydrogen electrode, in V": {"ωB97M-V": -0.21, "PBE0-D3(BJ)": -0.3, "r²SCAN-D4": -0.58, "LC-ωPBE-D3(BJ)": -0.13}, "agreement": "The 4 methods agree in sign, and span 0.45, or 214% of ωB97M-V's value. They share the structures and the model of the water, whose errors aren't in that spread.", "in_another_continuum": {"ωB97M-V in C-PCM": -0.17}}], "change_per_unit_of_pH_V": -0.059, "free_energy's_parts_kJ_per_mol, with H₂ as the reductant": {"ωB97M-V energy in a vacuum": -36.9, "ωB97M-V SMD solvation": 31.8, "B3LYP-D4 nuclear motion, with spin and symmetry": 25.7, "total with no outer waters": 20.6, "ωB97M-V change to the model with outer waters": 8.5, "total with 12 outer waters": 29.1}, "species": [{"species": "[WO₂(OH)(H₂O)₃]⁺", "spin": "singlet", "coordination_number": 6, "shape": "distorted octahedral", "opposite_each_other": ["H₂O and O", "H₂O and O", "H₂O and OH"], "bonds_to_the_centre": [{"donor": "O", "B3LYP-D4_lengths_Å": [1.725, 1.725], "ωB97M-V_bond_orders": [1.73, 1.74]}, {"donor": "OH", "B3LYP-D4_lengths_Å": [1.892], "ωB97M-V_bond_orders": [0.89]}, {"donor": "H₂O", "B3LYP-D4_lengths_Å": [2.171, 2.27, 2.277], "ωB97M-V_bond_orders": [0.34, 0.25, 0.25]}], "ωB97M-V_charges_e": {"W": 2.07, "H₂O, on average": 0.2, "OH": -0.34, "O, on average": -0.66}, "most_positive_proton": {"on": "O", "ωB97M-V_charge_e": 0.46, "B3LYP-D4_bond_length_Å": 0.974}, "ωB97M-V_levels_eV": {"highest filled": -11.194, "lowest empty": 0.139}, "ωB97M-V_dipole_D": 18.1, "ωB97M-V_SMD_solvation_energy_kJ_per_mol": -461.3, "B3LYP-D4_zero_point_energy_kJ_per_mol": 247.4, "symmetry_number": 1, "searched": {"relaxations by the learned potential": 264, "constitutions ranked by DFT": 13, "forms that DFT began to relax": 7}, "other_forms": [{"form": "[WO(OH)₃(H₂O)₂]⁺", "spin": "singlet", "shape": "octahedral", "donors": {"H₂O": 2, "OH": 3, "O": 1}, "free_energy_above_it_with_no_outer_waters_kJ_per_mol": {"ωB97M-V": -1.2, "PBE0-D3(BJ)": -3.1, "r²SCAN-D4": -6.1, "LC-ωPBE-D3(BJ)": -3.4}}], "B3LYP-D4_harmonic_wavenumbers_cm⁻¹": "88 104 124 157 171 173 197 207 223 255 281 297 317 332 348 367 382 432 469 612 647 678 742 768 918 990 1582 1588 1591 3709 3728 3731 3755 3783 3803 3808", "B3LYP-D4_atoms_Å": "W 0.000 0.000 0.000; O -1.775 -0.710 -1.030; O -1.133 -1.048 1.673; O 1.095 0.551 1.441; O -1.531 1.536 0.672; O 0.795 -1.461 -0.458; O 0.386 1.130 -1.244; H -2.627 -0.257 -0.897; H -1.948 -1.669 -1.014; H -1.083 -0.637 2.554; H -2.061 -1.313 1.544; H 1.139 1.496 1.666; H -1.887 2.150 0.008; H -2.266 1.295 1.262", "forms_compared_with_outer_waters": {"about": "Each is from its own search, and as DFT left it. Their free energies are by ωB97M-V and the learned potential's vibrations, and are unsure by about 10 kJ/mol. ", "forms": [{"form": "[WO₂(OH)(H₂O)₃]⁺", "spin": "singlet", "shape": "octahedral", "donors": {"H₂O": 3, "OH": 1, "O": 2}, "free_energy_kJ_per_mol": 0}, {"form": "[WO(OH)₃(H₂O)₂]⁺", "spin": "singlet", "shape": "octahedral", "donors": {"H₂O": 2, "OH": 3, "O": 1}, "free_energy_kJ_per_mol": 3}]}, "its_clusters_with_outer_waters": [{"hydrogen_bonds_given_to_the_outer_waters": 7, "hydrogen_bonds_taken_from_them": 3, "ωB97M-V_charge_on_them_e": 0.54, "B3LYP-D4_bonds_to_the_centre_Å": {"O": [1.741, 1.745], "OH": [1.886], "H₂O": [2.071, 2.213, 2.288]}, "ωB97M-V_chemical_potential_less_that_with_no_outer_waters_kJ_per_mol": -42.3}, {"hydrogen_bonds_given_to_the_outer_waters": 7, "hydrogen_bonds_taken_from_them": 4, "ωB97M-V_charge_on_them_e": 0.54, "B3LYP-D4_bonds_to_the_centre_Å": {"O": [1.742, 1.752], "OH": [1.867], "H₂O": [2.099, 2.209, 2.253]}, "ωB97M-V_chemical_potential_less_that_with_no_outer_waters_kJ_per_mol": -49.7}], "the_first_cluster's_B3LYP-D4_atoms_Å": "W 0.000 0.000 0.000; O -1.844 -0.768 -0.547; O -0.377 -1.387 1.682; O 1.377 0.597 1.143; O -1.407 1.204 1.344; O 0.872 -1.210 -0.897; O -0.149 1.334 -1.116; H -2.677 -0.189 -0.651; H -2.138 -1.740 -0.580; H -0.130 -1.103 2.599; H -1.226 -1.912 1.768; H 1.192 1.186 1.929; H -1.895 1.892 0.835; H -2.079 0.700 1.885; O -2.587 -4.923 3.560; H -2.856 -4.751 4.476; H -1.697 -5.302 3.635; O -1.223 -4.863 -1.798; H -1.388 -5.793 -1.581; H -0.451 -4.596 -1.236; O -2.661 -2.681 1.988; H -2.635 -3.491 2.552; H -2.906 -2.961 1.076; O -2.936 -3.087 -0.694; H -3.649 -2.783 -1.306; H -2.398 -3.782 -1.156; O -3.968 0.633 -0.935; H -4.554 0.617 -0.132; H -3.587 1.539 -0.961; O -5.482 0.471 1.303; H -5.865 1.316 1.584; H -4.744 0.296 1.935; O 0.827 -3.926 -0.238; H 0.878 -2.969 -0.456; H 0.542 -3.945 0.689; O -3.241 -0.146 2.750; H -3.100 -1.109 2.565; H -3.200 -0.045 3.713; O 0.557 1.976 3.281; H 0.451 1.144 3.794; H -0.289 2.045 2.799; O -2.396 2.879 -0.615; H -2.435 3.845 -0.685; H -1.552 2.601 -1.030; O 0.215 -0.635 4.222; H 0.993 -1.074 4.601; H -0.510 -0.830 4.837; O -4.819 -1.766 -2.200; H -4.702 -1.791 -3.162; H -4.549 -0.862 -1.935"}, {"species": "[WO(OH)₂(H₂O)₃]⁺", "spin": "doublet", "spins_tried": ["doublet"], "ωB97M-V_⟨S²⟩": 0.754, "coordination_number": 6, "shape": "distorted octahedral", "opposite_each_other": ["H₂O and O", "H₂O and OH", "H₂O and OH"], "bonds_to_the_centre": [{"donor": "O", "B3LYP-D4_lengths_Å": [1.718], "ωB97M-V_bond_orders": [1.81]}, {"donor": "OH", "B3LYP-D4_lengths_Å": [1.932, 1.936], "ωB97M-V_bond_orders": [0.82, 0.81]}, {"donor": "H₂O", "B3LYP-D4_lengths_Å": [2.166, 2.225, 2.281], "ωB97M-V_bond_orders": [0.34, 0.3, 0.25]}], "ωB97M-V_charges_e": {"W": 1.92, "H₂O, on average": 0.2, "OH, on average": -0.43, "O": -0.66}, "ωB97M-V_spin_on_the_centre": 0.97, "most_positive_proton": {"on": "O", "ωB97M-V_charge_e": 0.454, "B3LYP-D4_bond_length_Å": 0.974}, "ωB97M-V_levels_eV": {"highest filled": -8.424, "lowest empty": 0.293}, "ωB97M-V_dipole_D": 15.31, "ωB97M-V_SMD_solvation_energy_kJ_per_mol": -429.5, "B3LYP-D4_zero_point_energy_kJ_per_mol": 274.0, "symmetry_number": 1, "searched": {"relaxations by the learned potential": 264, "constitutions ranked by DFT": 16, "forms that DFT began to relax": 6}, "other_forms": [{"form": "[WO(OH)₂(H₂O)₂]⁺", "spin": "doublet", "shape": "square pyramidal", "donors": {"OH": 2, "H₂O": 2, "O": 1}, "free_energy_above_it_with_no_outer_waters_kJ_per_mol": {"ωB97M-V": 10.9, "PBE0-D3(BJ)": 6.1, "r²SCAN-D4": 12.0, "LC-ωPBE-D3(BJ)": 7.9}}], "B3LYP-D4_harmonic_wavenumbers_cm⁻¹": "105 110 129 149 166 177 193 206 213 225 258 262 304 324 355 357 360 390 430 479 597 633 636 659 707 784 826 962 1584 1585 1595 3710 3722 3735 3745 3750 3784 3795 3811", "B3LYP-D4_atoms_Å": "W 0.000 0.000 0.000; O 0.016 -1.426 1.708; O -0.471 1.280 -1.369; O 0.588 1.438 1.156; O -1.336 -1.316 -1.085; O 1.447 -0.743 -0.553; O -2.010 0.325 1.027; H -2.631 -0.417 1.124; H -0.473 -1.180 2.512; H 0.771 1.200 2.080; H -0.136 2.187 -1.269; H -1.958 -0.932 -1.729; H -2.020 0.810 1.870; H -1.805 -2.027 -0.614; H 0.900 -1.711 2.000", "its_clusters_with_outer_waters": [{"hydrogen_bonds_given_to_the_outer_waters": 8, "hydrogen_bonds_taken_from_them": 3, "ωB97M-V_charge_on_them_e": 0.45, "B3LYP-D4_bonds_to_the_centre_Å": {"O": [1.724], "OH": [1.945, 1.951], "H₂O": [2.145, 2.166, 2.302]}, "ωB97M-V_chemical_potential_less_that_with_no_outer_waters_kJ_per_mol": -38.0}, {"hydrogen_bonds_given_to_the_outer_waters": 8, "hydrogen_bonds_taken_from_them": 2, "ωB97M-V_charge_on_them_e": 0.52, "B3LYP-D4_bonds_to_the_centre_Å": {"O": [1.737], "OH": [1.943, 1.956], "H₂O": [2.136, 2.154, 2.236]}, "ωB97M-V_chemical_potential_less_that_with_no_outer_waters_kJ_per_mol": -39.9}, {"hydrogen_bonds_given_to_the_outer_waters": 7, "hydrogen_bonds_taken_from_them": 3, "ωB97M-V_charge_on_them_e": 0.42, "B3LYP-D4_bonds_to_the_centre_Å": {"O": [1.722], "OH": [1.959, 1.962], "H₂O": [2.096, 2.155, 2.313]}, "ωB97M-V_chemical_potential_less_that_with_no_outer_waters_kJ_per_mol": -34.7}], "the_first_cluster's_B3LYP-D4_atoms_Å": "W 0.000 0.000 0.000; O 0.753 -1.875 0.779; O -0.983 1.673 -0.203; O 1.536 0.964 0.705; O -1.934 -0.921 -0.111; O 0.460 -0.393 -1.614; O -0.678 0.071 2.199; H -1.327 -0.593 2.540; H 0.020 -2.535 0.912; H 2.313 0.492 1.098; H -0.516 2.543 -0.208; H -2.691 -0.348 0.196; H 0.044 0.098 2.889; H -1.990 -1.829 0.306; H 1.290 -1.895 1.627; O -2.425 -5.693 0.428; H -2.101 -6.402 1.006; H -3.391 -5.789 0.444; O -1.554 -3.204 1.127; H -1.881 -2.952 2.018; H -1.889 -4.110 0.917; O -3.525 1.114 0.558; H -3.634 1.227 1.515; H -2.671 1.566 0.341; O 0.251 4.164 -0.220; H -0.403 4.869 -0.102; H 0.657 4.037 0.668; O 1.022 0.132 4.277; H 0.367 0.510 4.911; H 1.752 0.793 4.216; O -1.301 2.589 3.209; H -1.278 1.741 2.711; H -2.067 3.076 2.870; O 3.765 -0.019 1.973; H 3.382 -0.822 2.383; H 3.679 0.669 2.667; O 1.261 3.209 2.171; H 0.388 3.106 2.611; H 1.347 2.382 1.624; O -0.904 1.471 5.714; H -1.190 1.938 4.895; H -1.676 0.956 5.995; O 3.032 1.962 3.833; H 2.466 2.589 3.315; H 3.482 2.488 4.511; O 2.110 -1.997 3.046; H 2.171 -2.859 3.484; H 1.665 -1.380 3.676; O -2.336 -1.780 3.343; H -3.279 -1.561 3.406; H -2.056 -1.961 4.255"}], "run_times": ["a search by a learned potential (OrbMol-v2, with a cheap continuum), with single points by B3LYP-D4 in C-PCM water in PySCF, 3 runs (3 to 18 atoms): 18 to 150 s each on 8 vCPUs (AMD EPYC).", "relaxation of the likeliest forms by B3LYP-D4 in C-PCM water, in PySCF, 2 runs (14 to 15 atoms): 412 to 746 s each on 8 vCPUs (AMD EPYC, Intel Xeon).", "a search by a learned potential (OrbMol-v2, with a cheap continuum), with single points and forces by B3LYP-D4 in C-PCM water in PySCF, 2 runs (17 to 18 atoms): 187 to 252 s each on 8 vCPUs (AMD EPYC).", "relaxation of the likeliest forms by B3LYP-D4 in C-PCM water, in PySCF, 2 runs (3 to 11 atoms): 17 to 75 s each on 4 vCPUs (AMD EPYC, Intel Xeon).", "vibrations by B3LYP-D4 in C-PCM water, in PySCF, 2 runs (2 to 3 atoms): 5 to 7 s each on 4 vCPUs (AMD EPYC).", "def2-TZVPD single points in PySCF, in four functionals in SMD water, and in ωB97M-V also in C-PCM and a vacuum, 10 runs (2 to 15 atoms): 5 to 423 s each on 4 vCPUs (AMD EPYC, Intel Xeon).", "vibrations by B3LYP-D4 in C-PCM water, in PySCF, 4 runs (12 to 15 atoms): 116 to 264 s each on 16 vCPUs (AMD EPYC, Intel Xeon).", "a search for forms with more bound waters by a learned potential (OrbMol-v2, with a cheap continuum), with single points by B3LYP-D4 in C-PCM water in PySCF (17 atoms): 49 s on 8 vCPUs (AMD EPYC).", "a search of outer waters by a learned potential (OrbMol-v2, with a cheap continuum), 10 runs (50 to 51 atoms): 532 to 1,408 s each on 32 vCPUs (AMD EPYC, Intel Xeon).", "relaxation with outer waters by B3LYP-D4 in C-PCM water, in PySCF, 17 runs (50 to 51 atoms): 557 to 1,538 s each on 16 vCPUs (AMD EPYC, Intel Xeon).", "a search of outer waters by a learned potential (OrbMol-v2, with a cheap continuum), with a closed-shell stand-in for the centre, 7 runs (50 to 51 atoms): 731 to 1,527 s each on 32 vCPUs (AMD EPYC, Intel Xeon).", "def2-TZVPD single points in PySCF, in three functionals in SMD water, 7 runs (50 to 51 atoms): 990 to 1,575 s each on 16 vCPUs (AMD EPYC, Intel Xeon).", "vibrations with outer waters by B3LYP-D4 in C-PCM water, in PySCF, 13 runs (50 to 51 atoms): 1,370 to 1,998 s each on 32 vCPUs (AMD EPYC, Intel Xeon).", "relaxation by B3LYP-D4 in C-PCM water, in PySCF (2 atoms): 17 s on 4 vCPUs (AMD EPYC)."]}